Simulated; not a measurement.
{"property": "binding energies and charge levels of a defect pair", "host": "wurtzite GaN", "formula": "GaN", "space_group": "P6_3mc", "defect": "Ca on a site of Ga next to Sn on a site of Ga", "symbol": "Ca_Ga–Sn_Ga", "method": "The defects' values and the gaps are calculated by DFT, and not measured. The main ones are the hybrid HSE06's, with r²SCAN's beside them where those were obtained. The program is the DFT code, a plane-wave PAW code, at 420 eV, with one mean-value k-point in each supercell. In every functional the cell is held at r²SCAN's lattice, and the host's sites and the distances between them are r²SCAN's. At each charge r²SCAN relaxed many starts in the small cell (sites, bonds made or broken, spins and random moves), and the best of those in the main cell. HSE06 then relaxed the best few at the charges that might be stable, with further starts where a carrier might settle on one atom. Charged cells have Kumagai and Oba's correction (Phys. Rev. B 89, 195205), by our own code, with the static permittivity. Band edges are the perfect crystal's in the same functional, a hybrid's from a coarse mesh plus r²SCAN's change to a fine one, and they aren't shifted to the measured gap. As a check of the size, r²SCAN's lowest structures were relaxed again in the large cell. There is no spin–orbit coupling, dispersion term or vibrational energy. Each run's spin is collinear and fixed. Open shells with no net spin were tried only on dangling bonds in a covalent crystal, or where some moments had turned over by themselves. Holes on separate anions were mostly tried only with parallel spins, so their net spin is undecided.", "known_error": "Against 60 measured levels of pairs, most of them in Si and none a deep one in an oxide, this method's HSE06 missed by 0.09 eV on average and by at most 0.42, so close levels or spins may be in the wrong order, and 14 of the 60 came out metastable or at or beyond a band's edge. Against 18 measured binding energies HSE06 missed by 0.21 eV on average and by at most 0.74, nearly always binding too strongly. Other functionals' values weren't checked against measurements. Levels in wide-gap oxides and nitrides are probably less sure, since they move with the share of exact exchange. The large cell moved about 95% of r²SCAN's levels and bindings by 0.09 eV or less, though it tends to move a layered host's further. Searching 61 defects again, with three times the random moves, found a lower state in HSE06 for 5 of them, by 0.2 to 0.5 eV, and at 7 of 183 stable charges.", "definitions": "The two parts are nearest neighbours of their kinds of site, and an interstitial lies beside its partner or on an atom beside it. A binding energy is the separate parts' energy less the pair's, so it's positive where they attract. At a fixed charge the parts share it in the cheapest way that their counted states allow, which may leave a hole (h⁺) or an electron (e⁻) to the crystal. At a given Fermi level each has its own stable charge, and electrons come and go at that level. A neutral defect is the lowest of its neutral state and its charged ones with their carriers given to the crystal, at the band's edge or self-trapped. Each charge has the lowest sites, shape and spin that were found for it, so a level may join states on unlike sites. Levels are thermodynamic. Stable charges, structures and unlabelled values are HSE06's. A level at or just beyond an edge is of a localised state, and may lie inside the real gap, above all where HSE06's is too narrow. Another functional's values are for the same charges, from its own valence band, and may lie outside its own gap. They're left out where no such state was obtained in it, or its lowest isn't counted. A state isn't counted if a carrier has over 30% of its weight spread on the far half of the atoms, so shallow, hydrogen-like levels are missing, and such a donor or acceptor shows as charged across the gap. Nor is one in which the host breaks down at an extreme charge, by joining its anions with more holes than the parts bring or by further atoms leaving their sites, though most that have a milder charge's shape do count, as do most pairs with v_O at +2. Such states weren't searched in full. A state's energy is its cell's less the perfect cell's, with its electrons exchanged at the valence band's top and no reservoir for its atoms. Its nearest atoms are in Å from its middle. An atom's moment is the spin in its share of the cell, which can be a neighbour's dangling bond's. A small v is a vacancy.", "notes_with_values_in_HSE06_unless_they_name_another_method": [], "band_gap_eV": {"HSE06": 3.2, "r2SCAN": 2.35}, "binding_energies": {"at_fixed_charge": [{"reaction": "Ca_Ga(0) + Sn_Ga(+1) → Ca_Ga–Sn_Ga(+1)", "binding_eV": {"HSE06": 0.18, "r2SCAN": 0.18, "r2SCAN_in_the_large_cell": 0.21}}, {"reaction": "Ca_Ga(-1) + Sn_Ga(+1) → Ca_Ga–Sn_Ga(0)", "binding_eV": {"HSE06": 0.44, "r2SCAN": 0.43, "r2SCAN_in_the_large_cell": 0.43}}], "by_fermi_level_in_HSE06": [{"fermi_level": "the valence band's top", "reaction": "Ca_Ga(+1) + Sn_Ga(+1) + e⁻ → Ca_Ga–Sn_Ga(+1)", "binding_eV": {"HSE06": 0.16}}, {"fermi_level": "mid-gap", "reaction": "Ca_Ga(-1) + Sn_Ga(+1) → Ca_Ga–Sn_Ga(0)", "binding_eV": {"HSE06": 0.44}}, {"fermi_level": "the conduction band's bottom", "reaction": "Ca_Ga(-1) + Sn_Ga(+1) → Ca_Ga–Sn_Ga(0)", "binding_eV": {"HSE06": 0.44}}], "between_neutral_defects_in_HSE06": {"binding_eV": {"HSE06": 3.15}, "with_their_carriers_in_the_crystal": ["Sn_Ga(+1)"]}, "further_apart_in_r2SCAN": {"charge": 0, "about": "Some pairings beyond nearest neighbours, on the nearest pair's kinds of site, each relaxed once at its spin, with no search. A negative energy means that it's bound more strongly.", "pairings": [{"sites_apart_Å": 4.5, "energy_above_the_nearest_pair_eV": {"r2SCAN": 0.11}}]}}, "stable_charges_in_HSE06": [1, 0], "charge_transition_levels": [{"transition": "(+1/0)", "above_valence_band_eV": {"HSE06": 0.23, "r2SCAN": -0.09, "r2SCAN_in_the_large_cell": -0.07}, "below_conduction_band_in_HSE06_eV": 2.96}], "parts_alone": {"Ca_Ga": {"stable_charges_in_HSE06": [1, 0, -1], "charge_transition_levels": [{"transition": "(+1/0)", "above_valence_band_eV": {"HSE06": 0.03}, "below_conduction_band_in_HSE06_eV": 3.17}, {"transition": "(0/-1)", "above_valence_band_eV": {"HSE06": 0.49, "r2SCAN": 0.16, "r2SCAN_in_the_large_cell": 0.16}, "below_conduction_band_in_HSE06_eV": 2.71}]}, "Sn_Ga": {"stable_charges_in_HSE06": [1], "charge_transition_levels": []}}, "states": [{"method": "HSE06", "charge": 1, "stable_for_fermi_levels_eV": [0.0, 0.23], "net_spin_μB": 1, "structure": "One Ca lies on a 4-fold site of Ga, with 5 N at 2.19 to 2.96 Å. One Sn lies on a 4-fold site of Ga, with 4 N at 2.00 to 2.05 Å. Those two atoms are 3.38 Å apart. Its largest moments, in μB, are 0.76 on N.", "energy_eV": {"HSE06": -276.729}, "of_which_Kumagai_Oba_correction_eV": 0.257, "nearest_atoms": ["Ca 0.85 -0.45 -1.39", "Sn -0.85 0.45 1.39", "N 0.83 -0.51 0.87", "N -2.53 -0.51 0.73", "N -0.86 2.38 0.73", "N -0.86 0.46 3.44", "N 0.74 -2.57 -1.91", "N -1.05 0.56 -1.87", "N 2.71 0.66 -1.97"], "next_state_found": {"method": "HSE06", "higher_by_eV": {"HSE06": 0.06}, "net_spin_μB": 1, "structure": "One Sn lies on a 4-fold site of Ga, with 4 N at 2.01 to 2.05 Å. One Ca lies on a 4-fold site of Ga, with 4 N at 2.20 to 2.25 Å. Those two atoms are 3.34 Å apart. Its largest moments, in μB, are 0.75 on N."}}, {"method": "HSE06", "charge": 0, "stable_for_fermi_levels_eV": [0.23, 3.2], "net_spin_μB": 0, "structure": "One Ca lies on a 4-fold site of Ga, with 4 N at 2.20 to 2.26 Å. One Sn lies on a 4-fold site of Ga, with 4 N at 2.00 to 2.05 Å. Those two atoms are 3.32 Å apart.", "energy_eV": {"HSE06": -276.496}, "of_which_Kumagai_Oba_correction_eV": 0, "nearest_atoms": ["Ca -0.82 0.47 -1.37", "Sn 0.82 -0.47 1.37", "N -0.86 0.50 0.89", "N 2.49 0.49 0.70", "N 0.81 -2.40 0.69", "N 0.82 -0.47 3.42", "N -2.64 -0.61 -1.97", "N -0.78 2.59 -1.96", "N 1.05 -0.60 -1.92"], "next_state_found": {"method": "HSE06", "higher_by_eV": {"HSE06": 0.02}, "net_spin_μB": 0, "structure": "One Ca lies on a 4-fold site of Ga, with 4 N at 2.21 to 2.24 Å. One Sn lies on a 4-fold site of Ga, with 4 N at 2.00 to 2.05 Å. Those two atoms are 3.27 Å apart."}}], "search": {"charges_tried": [-2, -1, 0, 1, 2, 3, 4], "r2SCAN_relaxations_in_the_small_cell": 336, "r2SCAN_relaxations_in_the_main_cell": 18, "HSE06_relaxations": 7}, "host_crystal": {"lattice": "relaxed in r²SCAN", "primitive_cell_Å": ["3.1830 0.0000 0.0000", "-1.5915 2.7566 0.0000", "0.0000 0.0000 5.1833"], "atoms_Å": ["Ga 0.0000 1.8377 0.0001", "Ga 1.5915 0.9189 2.5917", "N 0.0000 1.8377 1.9530", "N 1.5915 0.9189 4.5447"], "static_permittivity_in_r2SCAN_xx_yy_zz": [9.6, 9.6, 10.6], "supercells": {"small": {"atoms": 72, "nearest_image_Å": 9.9}, "main": {"atoms": 156, "nearest_image_Å": 12.6, "matrix": [[3, -1, 1], [-2, -3, 2], [1, -2, -2]], "k_point": [0.23, 0.27, 0.25]}, "large": {"atoms": 312, "nearest_image_Å": 16.4}}}, "run_times": ["search of many r²SCAN relaxations, four at a time, in the small cell, 11 runs (72 atoms): 605 to 1,446 s each on 16 vCPUs (AMD EPYC).", "r²SCAN relaxation, in the main cell, 23 runs: 49 to 293 s each on 8 vCPUs (AMD EPYC).", "HSE06 band edges, in the primitive cell (4 atoms): 11 s on 32 vCPUs (AMD EPYC).", "r²SCAN band edges, in the primitive cell, 2 runs (4 atoms): 6 to 9 s each on 32 vCPUs (AMD EPYC).", "HSE06 relaxation, in the main cell, 8 runs: 6 to 18 s each on one H100.", "r²SCAN relaxation, in the large cell: 58 s on 32 vCPUs (AMD EPYC).", "r²SCAN relaxation, in the large cell, 2 runs: 6 to 11 s each on one H100."]}